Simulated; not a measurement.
{"formula": "BaAg2SiTeS3", "space_group": "P1", "property": "orbital make-up of the electronic states", "method": {"name": "r²SCAN+rVV10, with Löwdin's projections of the states", "program": "our DFT code", "known_error": "In our tests on 61 crystals, our DFT code and VASP agreed within 0.05 eV on a centre and 1 point on a share nine times in ten, but another choice of orbitals often changes a share by 10 to 60% of itself, and typically moves a centre by 0.1 eV, or by 0.3 for an early metal's d and 0.7 for a metal's p."}, "notes": ["Our DFT code projects the states on free atoms' orbitals, made orthogonal by Löwdin's method, and our own script averages over energy, so counts and shares are approximate.", "A shell's centre is the mean energy of the middle 80% of its filled states, over all its element's atoms, and its marks are the means around their 10% and 90% points. Its count includes its share of the bonds, so a formally empty shell has one too.", "The shares of the highest filled and the lowest empty state are means over any states that are degenerate with them. Those within 0.3 eV can differ, since a flatter band nearby can outweigh that state.", "The empty d shell of Ba is projected on for the shares, and not for the counts.", "The d shell of Ba is wide enough to take in part of the neighbours' states, so its weight in the filled states can be too high.", "These states are calculated without spin–orbit coupling, which would split Ba 5p and Te 5p.", "The remaining notes are on the crystal's structure and ground state.", "r²SCAN+rVV10 puts Cu's and Ag's filled d levels too high, so such a compound's gap is typically 0.6 to 1.1 eV too narrow, and can close."], "caution": "Some of these results are doubtful; see the notes after them.", "structure": {"cell": {"a": 6.294, "b": 6.235, "c": 6.423, "alpha": 113.77, "beta": 112.93, "gamma": 98.47}, "sites": [["Ag", "1a", 0, 0, 0], ["Ag", "1a", 0.3609, 0.412, 0.0273], ["Ba", "1a", 0.6684, 0.2293, 0.5487], ["Si", "1a", 0.117, 0.6631, 0.4705], ["Te", "1a", 0.4924, 0.0067, 0.8946], ["S", "1a", 0.1164, 0.6664, 0.1397], ["S", "1a", 0.1537, 0.3329, 0.4772], ["S", "1a", 0.8033, 0.7265, 0.4958]], "relaxed_in": "r²SCAN+rVV10", "starting_structure": "a calculated one from the Open Quantum Materials Database"}, "values": {"filled_shells": {"Ag 4d": {"electrons_per_atom": 9.9, "centre_eV": -4.28, "lower_mark_eV": -5.4, "upper_mark_eV": -2.7}, "Ba 5p": {"electrons_per_atom": 6.0, "centre_eV": -13.65, "lower_mark_eV": -14.2, "upper_mark_eV": -13.0}, "Si 3p": {"electrons_per_atom": 2.3, "centre_eV": null, "lower_mark_eV": null, "upper_mark_eV": -3.4}, "Te 5s": {"electrons_per_atom": 1.8, "centre_eV": -11.52, "lower_mark_eV": -12.4, "upper_mark_eV": -7.2}, "Te 5p": {"electrons_per_atom": 4.7, "centre_eV": -2.98, "lower_mark_eV": -5.8, "upper_mark_eV": -1.2}, "S 3p": {"electrons_per_atom": 4.9, "centre_eV": -3.79, "lower_mark_eV": -6.5, "upper_mark_eV": -1.7}}, "shares_within_0.3_eV_of_the_valence_band_top_percent": {"S 3p": 46, "Te 5p": 24, "Ag 4d": 23, "Si 3p": 1, "Ba 5d": 1, "the rest": 5}, "shares_within_0.3_eV_of_the_conduction_band_bottom_percent": {"Ba 5d": 25, "S 3p": 12, "Te 5p": 8, "Si 3p": 6, "Ag 4d": 3, "Te 5s": 1, "the rest": 45}, "shares_of_the_highest_filled_state_percent": {"S 3p": 49, "Te 5p": 24, "Ag 4d": 23, "the rest": 3}, "shares_of_the_lowest_empty_state_percent": {"Ba 5d": 38, "S 3p": 13, "Te 5p": 7, "Ag 4d": 2, "Si 3p": 2, "the rest": 37}}, "ground_state": {"method": "r²SCAN+rVV10", "program": "our DFT code", "energy_above_hull_meV_per_atom": 85, "magnetic_order": "none"}, "notes_on_the_results": {"notes": ["Part of Si 3p lies far down, among the s bands, which pull its lower mark down to −14.0 eV, and can pull its centre too, which comes out at −7.55 eV, so neither is given as a value.", "Energies are from the valence-band top, and states are counted down to −12 eV, or −17 for Ba 5p, Si 3p, Te 5s, Te 5p and S 3p. A shell may have gaps between its marks, so its centre is a mean and needn't be a level. Weight in a distant band can pull a mark far out, and the centre too.", "The highest energy at which Ba 5p holds most of the states is −12.96 eV, and the next band begins 1.05 eV above that.", "The rest of the states lies in shells that aren't named, such as most elements' outer s, or in no orbital, as between the atoms. At the conduction-band bottom it is so large that the named shells are a poor description. Most metals' empty p shells aren't projected on, so their neighbours' counts and shares take in part of that weight."]}, "run_times": {"this_property": ["Our DFT code, r²SCAN+rVV10 single point with density of states, 2 runs (8 atoms, 5×5×5 k-mesh, 1,210-point k-mesh for the density of states): 61 to 62 s each on 16 vCPUs (AMD EPYC).", "Of these, the runs added for the analysis of the shells (methods run: r²SCAN+rVV10) used 16 vCPU-minutes.", "Of these, the runs added for the analysis of the band edges (methods run: r²SCAN+rVV10) used 17 vCPU-minutes.", "A calculation may also rest on runs that weren't added for it."]}}